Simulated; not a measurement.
{"formula": "Zn(H2SO4)2(HSO4)2", "space_group": "P2_1/c", "property": "spin–orbit splittings at the band edges", "method": {"name": "r²SCAN with spin–orbit coupling", "program": "dft", "known_error": "In our tests on 11 semiconductors with no atom heavier than tellurium, r²SCAN's split-off energies were typically 5% under the measured ones (in Carrier and Wei, arXiv:cond-mat/0403409), while its gaps are usually too narrow, and its spin splittings have had only one test against measurement (Sakano et al., arXiv:1205.3005)."}, "notes": ["The bands, and so the gap, were made self-consistent with spin–orbit coupling, with no atom moved.", "The crystal has an inversion, which with time reversal keeps every level twofold, so no band's spins are split.", "Coordinates of k are in the reciprocal axes of the conventional cell.", "The remaining notes are on the crystal's structure and ground state.", "The gap in r²SCAN+rVV10 is typically 20 to 30% too narrow, by our tests."], "structure": {"cell": {"a": 4.983, "b": 15.278, "c": 7.689, "beta": 104.29}, "sites": [["Zn", "2a", 0, 0, 0], ["H", "4e", 0.1707, 0.2308, 0.7989], ["H", "4e", 0.2811, 0.5257, 0.0963], ["H", "4e", 0.4421, 0.7385, 0.8622], ["S", "4e", 0.1361, 0.6666, 0.2484], ["S", "4e", 0.4232, 0.0853, 0.7611], ["O", "4e", 0.0274, 0.1079, 0.1729], ["O", "4e", 0.0503, 0.2357, 0.3656], ["O", "4e", 0.2691, 0.0398, 0.5848], ["O", "4e", 0.2833, 0.5639, 0.7041], ["O", "4e", 0.2964, 0.6289, 0.135], ["O", "4e", 0.3023, 0.0596, 0.9068], ["O", "4e", 0.3236, 0.7162, 0.4056], ["O", "4e", 0.3726, 0.1787, 0.717]], "relaxed_in": "r²SCAN+rVV10", "starting_structure": "a calculated one from the Materials Project"}, "values": {"r²SCAN_gap_without_the_coupling_eV": 6.36, "r²SCAN_gap_with_the_coupling_eV": 6.36, "valence_top_at": "near k = (0.48, 0, −0.5)", "conduction_bottom_at": "Γ", "valence_spin_splitting_meV": 0, "valence_spin_splitting_coefficient_α_eV_Å": 0, "conduction_spin_splitting_meV": 0, "conduction_spin_splitting_coefficient_α_eV_Å": 0}, "ground_state": {"method": "r²SCAN+rVV10", "program": "dft", "energy_above_hull_meV_per_atom": 0, "magnetic_order": "none"}, "notes_on_the_results": {"notes": ["Without the coupling, neither edge is a threefold level that lies clear of the other bands, so no split-off energy is given."]}, "run_times": {"this_property": ["r²SCAN single point, 2 runs (54 atoms): 11 s (20 k-points) and 23 s (72 k-points) on 16 vCPUs (AMD EPYC).", "r²SCAN single point with band energies, 2 runs (54 atoms, 20 k-points): 12 s (bands at 11 k-points) and 20 s (bands at 41 k-points) on 16 vCPUs (AMD EPYC).", "r²SCAN+SOC single point with band energies (54 atoms, 20 k-points, with a search for the band edges over many further k-points): 39 s on 16 vCPUs (AMD EPYC).", "Together these used 28 vCPU-minutes."]}}